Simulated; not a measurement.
{"formula": "Pt2Si", "space_group": "P-62m", "property": "electron–phonon coupling and superconductivity", "method": {"name": "An attempt at harmonic phonons and their coupling to the electrons by linear response in r²SCAN, without spin–orbit coupling", "program": "dft", "known_error": "In our tests, several metals that have been made had an imaginary phonon in PBEsol, and of the 48 that didn't, three had one in r²SCAN."}, "notes": ["The remaining notes are on the crystal's structure and ground state.", "A real form can lie above another if it is made at high pressure or temperature. DFT can also misrank two forms, as r²SCAN puts rutile above anatase, and hcp Co above bcc."], "structure": {"cell": {"a": 6.473, "c": 3.612}, "sites": [["Pt", "3f", 0.3814, 0, 0], ["Pt", "3g", 0.7238, 0, 0.5], ["Si", "1a", 0, 0, 0], ["Si", "2d", "1/3", "2/3", 0.5]], "relaxed_in": "r²SCAN", "starting_structure": "a calculated one from the Materials Project"}, "values": {"electron_phonon_coupling_lambda": null, "superconducting_temperature_K": null}, "ground_state": {"method": "r²SCAN", "program": "dft", "energy_above_hull_meV_per_atom": 122, "magnetic_order": "none"}, "notes_on_the_results": {"notes": ["No value is given. In r²SCAN it has an imaginary harmonic phonon, of 5.8i meV at Γ. The crystal may distort, or be held by its atoms' own motion, or the functional may be wrong. In that phonon, Si has 99% of the atoms' mean square displacement. That displacement is 100% along c. Of the mean square motion between Si and its nearest neighbours (Pt), nearly all is across the bonds. The run stops at the first phonon past about 2.5i meV, so any that it hadn't reached may be more strongly imaginary. Spin–orbit coupling is left out, which may matter with Pt.", "The remaining notes are on the crystal's structure and ground state.", "The crystal lies 122 meV per atom above another structure of this formula, a measured one (COD 1539010) in space group I4/mmm."]}, "run_times": {"this_property": ["r²SCAN single point, 2 runs (9 atoms): 7 s (112 k-points) and 18 s (896 k-points) on 4 vCPUs (AMD EPYC).", "r²SCAN relaxation (9 atoms, 360 k-points, 3 steps): 12 s on 4 vCPUs (AMD EPYC).", "r²SCAN DFPT electron–phonon coupling with its ground state, Boltzmann resistivity and Eliashberg equations, stopped early after an imaginary phonon (9 atoms, 432 k-points, 16-point q-mesh): 6.6 min on 60 vCPUs (AMD EPYC).", "Together these used 6.7 vCPU-hours."]}}